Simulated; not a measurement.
{"formula": "C8H20Cl2N2O3Pt", "space_group": "P-1", "property": "Bader charges", "method": {"name": "r²SCAN+rVV10, with Bader's analysis of the density", "program": "our DFT code", "known_error": "In our tests on over 100 crystals, our DFT code's and VASP's mean charges of an element differed by 0.01 e in the median, and by about 0.3 e at most, in perchlorates, where our DFT code's match a calculation with all the electrons."}, "notes": ["Sites are numbered by element in the order of the structure's list, and are given only where an element's atoms differ by 0.05 e or more.", "A Bader charge is not an oxidation state: in a salt it's usually smaller, and in an alloy it also counts how the atoms share the space.", "Our own script averages the atoms' charges, and gives any maximum of the density on a bond between two like atoms of a non-metal or metalloid to those atoms.", "The values leave out spin–orbit coupling.", "The remaining notes are on the crystal's structure and ground state.", "In a crystal of molecules, the gap in r²SCAN+rVV10 was typically 35 to 45% narrower than by G₀W₀ in our tests."], "structure": {"cell": {"a": 7.345, "b": 7.68, "c": 12.637, "alpha": 101.7, "beta": 97.64, "gamma": 109.58}, "sites": [["N", "2i", 0.0955, 0.0338, 0.1619], ["N", "2i", 0.3788, 0.4103, 0.2466], ["H", "2i", 0.0312, 0.9845, 0.2238], ["H", "2i", 0.0192, 0.9394, 0.0849], ["H", "2i", 0.0921, 0.6307, 0.4819], ["H", "2i", 0.0988, 0.8558, 0.4613], ["H", "2i", 0.0745, 0.3593, -0.0034], ["H", "2i", 0.3, 0.8434, 0.5494], ["H", "2i", 0.2551, 0.2858, 0.6424], ["H", "2i", 0.3274, 0.9402, 0.2042], ["H", "2i", 0.3325, 0.5134, 0.402], ["H", "2i", 0.3086, 0.4575, 0.5648], ["H", "2i", 0.3594, 0.0768, 0.1071], ["H", "2i", 0.3592, 0.2267, 0.3509], ["H", "2i", 0.3329, 0.2351, 0.5191], ["H", "2i", 0.3706, 0.6469, 0.0958], ["H", "2i", 0.3455, 0.5151, 0.7964], ["H", "2i", 0.3857, 0.6806, 0.3237], ["H", "2i", 0.3829, 0.3159, 0.9162], ["H", "2i", 0.4274, 0.2202, 0.7893], ["H", "2i", 0.4524, 0.3547, 0.092], ["H", "2i", 0.426, 0.7264, 0.7072], ["Pt", "2i", 0.0674, 0.2919, 0.1776], ["C", "2i", 0.0517, 0.8244, 0.6208], ["C", "2i", 0.1385, 0.7832, 0.5211], ["C", "2i", 0.3074, 0.0645, 0.1829], ["C", "2i", 0.3545, 0.3497, 0.5923], ["C", "2i", 0.4151, 0.2431, 0.2762], ["C", "2i", 0.429, 0.5701, 0.3487], ["C", "2i", 0.5061, 0.4722, 0.1666], ["C", "2i", 0.4862, 0.344, 0.8615], ["O", "2i", -0.0034, 0.6837, 0.6666], ["O", "2i", 0.0393, 0.9823, 0.6523], ["O", "2i", 0.1186, 0.2696, 0.0262], ["Cl", "2i", 0.0345, 0.5883, 0.1868], ["Cl", "2i", 0.2673, 0.8687, 0.8986]], "relaxed_in": "r²SCAN+rVV10", "starting_structure": "a measured one from the Crystallography Open Database"}, "values": {"mean_charges_e": {"N": -1.03, "H": 0.12, "Pt": 1.34, "C": 0.34, "O": -1.15, "Cl": -0.49}, "charges_of_unlike_sites_e": {"N1": -1.09, "N2": -0.97, "H1": 0.51, "H2": 0.51, "H3": 0.06, "H4": 0.09, "H5": 0.57, "H6": 0.02, "H7": 0.08, "H8": 0.07, "H9": 0.05, "H10": 0.0, "H11": 0.09, "H12": 0.04, "H13": 0.01, "H14": 0.04, "H15": 0.06, "H16": 0.06, "H17": 0.05, "H18": 0.01, "H19": 0.08, "H20": 0.07, "C1": 1.68, "C2": -0.05, "C3": 0.32, "C4": -0.03, "C5": 0.27, "C6": 0.29, "C7": 0.26, "C8": -0.02, "O1": -1.15, "O2": -1.27, "O3": -1.05, "Cl1": -0.52, "Cl2": -0.46}, "mean_basin_volumes_Å3": {"N": 9.3, "H": 5.5, "Pt": 13.4, "C": 8.2, "O": 15.4, "Cl": 29.8}}, "ground_state": {"method": "r²SCAN+rVV10", "program": "our DFT code", "energy_above_hull_meV_per_atom": 170, "magnetic_order": "none"}, "notes_on_the_results": {"notes": ["The basins leave out 2% of the cell, where the density is under 0.001 electrons per bohr³."]}, "run_times": {"this_property": ["Our DFT code, r²SCAN+rVV10 single point with Bader charges (72 atoms, 75 k-points): 93 s on 16 vCPUs (Intel Xeon)."]}}